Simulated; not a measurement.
{"formula": "La2Ti2O7", "space_group": "P2_1", "property": "point defect", "of": {"defect": "interstitial Ti"}, "method": {"name": "HSE06 supercell at one k-point, with the atoms relaxed from where r²SCAN left them after a search in PBEsol, and corrected for its size, with r²SCAN's changes of energy in a larger supercell of 176 atoms", "program": "VASP 6.6.1, with our DFT code for the band gap and the permittivities, and pydefect 0.10.1 for the correction", "known_error": "This sort of defect wasn't checked systematically, but donors' levels deeper than 0.1 eV were 0.3 eV from measured ones on average, and anion vacancies' 0.5 eV; those tests had no larger supercell and no relaxation in the hybrid."}, "notes": ["Charges from +4 to +2 were calculated, in a supercell of 88 atoms whose images lie 9.6 Å apart. There, at one mean-value k-point, away from Γ, VASP relaxed 67 defect structures with PBEsol, and then, with r²SCAN, the best at each charge that the defect held. A relaxation stops, often at its first step in the second functional, once it is predicted to gain under 4 meV more in the first or 8 meV in the second, and that gain is counted. One that runs out of steps may have up to 50 meV left. The size correction (after Kumagai and Oba) uses a static permittivity of 39 to 93 by axis.", "Where Ti has a partly filled d or f shell, its levels are less sure, since its starting structures and spins come from semilocal functionals, and a hybrid too can misplace such a shell.", "Each charge's spin was chosen at a k-point that splits degenerate levels, and in PBEsol unless another came close there, so a higher one may be the true one. Only its likeliest places were calculated, so a lower one may have been missed. Only the nearest neighbours are listed, so longer bonds may be left out.", "In such a compound of Ti, HSE06's gap may be too wide as well as too narrow, and the levels' depths err with it.", "The remaining notes are on the crystal's structure and ground state.", "In a wide-gap oxide of Ti, V, Nb, Ta, Mo or W, the gap in r²SCAN is typically 0 to 15% below the measured edge of absorption, by our tests."], "caution": "Some of these results are doubtful; see the notes after them.", "structure": {"cell": {"a": 7.784, "b": 5.564, "c": 13.078, "beta": 98.57}, "sites": [["La", "2a", 0.1474, 0, 0.0819], ["La", "2a", 0.2267, 0.5906, 0.4026], ["La", "2a", 0.2792, 0.0963, 0.6148], ["La", "2a", 0.3505, 0.5429, 0.8894], ["Ti", "2a", 0.0318, 0.5845, 0.6193], ["Ti", "2a", 0.0775, 0.0533, 0.8225], ["Ti", "2a", 0.4168, 0.5491, 0.1741], ["Ti", "2a", 0.4726, 0.0858, 0.379], ["O", "2a", 0.0334, 0.3308, 0.5178], ["O", "2a", 0.0297, 0.8959, 0.686], ["O", "2a", 0.0864, 0.7929, 0.9076], ["O", "2a", 0.1033, 0.3861, 0.7266], ["O", "2a", 0.1216, 0.2734, 0.9303], ["O", "2a", 0.1741, 0.6319, 0.1952], ["O", "2a", 0.2233, 0.0508, 0.3924], ["O", "2a", 0.2733, 0.6612, 0.5932], ["O", "2a", 0.3274, 0.0217, 0.8084], ["O", "2a", 0.3834, 0.2782, 0.1028], ["O", "2a", 0.4033, 0.7633, 0.0611], ["O", "2a", 0.4381, 0.4001, 0.3154], ["O", "2a", 0.476, 0.3302, 0.5197], ["O", "2a", 0.4897, 0.8919, 0.2704]], "relaxed_in": "r²SCAN", "starting_structure": "a measured one from the Crystallography Open Database"}, "values": {"host_band_gap_eV": 4.56, "stable_charges": null, "transition_levels": [{"charges": "+4/+3", "above_valence_band_eV": 3.56, "below_conduction_band_eV": 1.01}, {"charges": "+3/+2", "above_valence_band_eV": 4.13, "below_conduction_band_eV": 0.43}, {"charges": "+2/+1", "above_valence_band_eV": null, "below_conduction_band_eV": null}, {"charges": "+1/0", "above_valence_band_eV": null, "below_conduction_band_eV": null}], "capture_of_a_carrier": {"charge_before": 3, "captures": "hole", "zero_phonon_line_eV": 3.56, "relaxation_energy_eV": 1.09, "mean_phonon_energy_meV": 77, "huang_rhys_factor": 14.2, "classical_barrier_to_nonradiative_capture_eV": 1.39, "emission_peak_if_radiative_eV": 2.46, "emission_width_at_300_K_eV": 0.72}}, "ground_state": {"method": "r²SCAN", "program": "our DFT code", "energy_above_hull_meV_per_atom": 0, "magnetic_order": "none"}, "notes_on_the_results": {"notes": ["VASP then relaxed the perfect cell and three of the defect's structures in HSE06, on the same lattice. The perfect cell's atoms moved by up to 0.03 Å, which gained 0.09 eV, and the defect's structures were given the same moves beforehand. The valence-band top is the perfect cell's highest level, moved by r²SCAN's step from its k-point to the true top. The gap of 4.56 eV is HSE06's by our DFT code on r²SCAN's structure, plus the 0.08 eV by which relaxing widened it at the cell's k-point.", "With r²SCAN, VASP also relaxed the states that are stable or nearly so in a larger supercell, of 176 atoms whose images lie 13.6 Å apart, and corrected them likewise. That changed their energies by +0.08 eV at +4, −0.01 eV at +3 and −0.46 eV at +2. HSE06 wasn't run in that cell, and its energies at those charges are given the same changes. A still larger cell might move a level by up to as much again, either way.", "As the Fermi level rises through the gap, the defect's charge seems to go from +4 to +3, then +2, then +1, then 0. (+4/+3) lies 3.56 eV above the valence-band top and 1.01 eV below the conduction-band bottom. (+3/+2) lies 4.13 eV above the valence-band top and 0.43 eV below the conduction-band bottom. (+2/+1) isn't settled: at a charge of +1, its electron might trap itself in so polar a crystal, and no distortion that would trap it was calculated. (+1/0) isn't settled: at a charge of +1, its electron might trap itself in so polar a crystal, and no distortion that would trap it was calculated. It isn't known whether the defect can turn negative.", "Counting from the valence-band top, the study from r²SCAN's energies, in HSE06's gap of 4.48 eV on r²SCAN's structure, has (+4/+3) at 3.59 eV; (+3/+2) at 3.97 eV; (+2/+1) not settled; (+1/0) not settled. Not all of that study's levels are settled.", "At a charge of +4, it has 5 O at 1.84 to 1.99 Å, and one La atom has moved 1.4 Å away from it. At a charge of +3, with one unpaired electron and 80% of the atoms' spin on one Ti, it has 5 O at 1.87 to 2.07 Å, and one La atom has moved 1.3 Å away from it. At a charge of +2, it has 6 O at 1.93 to 2.28 Å.", "The defect's own relaxation in HSE06 gained 0.05 eV at +4, 0.09 eV at +3 and 0.17 eV at +2.", "At a charge of +3 the defect can capture a hole from the valence-band top, which frees 3.56 eV. The atoms then move, by 2.0 amu^½ Å in mass-weighted distance, and give 1.09 eV to phonons, so the emission peaks at 2.46 eV. Of that relaxation, 0.36 eV is the correction for the cell's size, mostly for the ions' polarisation beyond it. The motion and its forces are only those within the cell. By the forces that set off that motion, the phonons' mean energy is 77 meV, and so the Huang–Rhys factor is 14. That makes the band 0.68 eV wide at half its height in the cold, and 0.72 eV at 300 K. The two states' parabolas cross 1.4 eV up, which is the classical barrier to capture without light. Any error in HSE06's gap passes into these energies. Stiff modes rule the phonons' mean energy, so the Huang–Rhys factor is a lower bound. This isn't the light of a transition within Ti's own d or f shells, which wasn't calculated. In our one test, HSE06 put the emission of C in GaN 0.6 eV too low."]}, "run_times": {"this_property": ["Our DFT code, r²SCAN single point (44 atoms, 18 k-points): 28 s on 4 vCPUs (Intel Xeon 6975P-C).", "Our DFT code, HSE06 single point with band energies (44 atoms, 12 k-points, bands at 7 k-points): 14 min on 16 vCPUs (AMD EPYC).", "Our DFT code, r²SCAN single point with band energies (44 atoms, 36 k-points, bands at 4 k-points): 53 s on 4 vCPUs (AMD EPYC 9R45).", "Our DFT code, r²SCAN DFPT Γ-point phonons, permittivity and Born charges with their ground state (44 atoms, 18 k-points, further k-points of its own for the field's response): 3.8 min on 16 vCPUs (AMD EPYC).", "Our DFT code, r²SCAN DFPT Γ-point phonons with their ground state (44 atoms, 72 k-points): 27 min on 16 vCPUs (AMD EPYC).", "pydefect, finite-size charge corrections, 79 runs: 2 to 3 s each on 4 vCPUs, summing to 2.7 min.", "Its runs, timed or not, include those on the perfect crystal, and the semilocal search for the defect's structures."]}}